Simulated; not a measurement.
{"formula": "Cs2NaPuF6", "space_group": "Fm-3m", "property": "relaxed structure and formation energy", "method": {"name": "r²SCAN+U (U = 1 eV on Pu)", "program": "dft", "known_error": "On 18 oxides and halides of Np and Pu in our tests, each left out of the fit of its elements' energies, it missed measured formation enthalpies by 0.04 eV per atom on average, but, partly against estimated enthalpies, it put some halides 0.05 to 0.27 too low."}, "notes": ["A learned potential took the relaxation's first steps, and DFT finished it. No distortion of lower symmetry was looked for, except any that an order of spins or orbitals brings, so the crystal may be unstable against one.", "The values with spin–orbit coupling rest on a further run, with no atom moved and the spins started along c. All the others leave it out.", "The hull is built from a list of measured and predicted phases of these elements, in the same method. Most of those were relaxed by a learned potential and then loosely by DFT, which in a few left the potential's cell as it was.", "The energies of the metals with a U, and of O₂, F₂ and Cl₂, each have a shift that is fitted to measured formation enthalpies.", "The density takes Pu's mass number as 244.", "The formation energy is relative to bcc Cs, bcc Na, Pu's fitted energy and F₂'s fitted energy.", "Our list of phases has no other structure of this formula, so none was compared.", "The moments on plutonium are the spins alone, without the orbital moment, which opposes the spin and is usually as large or larger. The real moments on plutonium, and their order, may be quite different, or they may vanish. With five 5f electrons plutonium's real moment is about 1 μB at most, and with six it is zero, so a larger spin here doesn't mean a larger real moment.", "Plutonium has no stable isotope, so this crystal is radioactive.", "The formation energy isn't corrected for spin–orbit coupling.", "In our tests on NpO₂ and PuO₂, the gap in r²SCAN+U was 0.9 to 1.4 eV too narrow (against the measured gaps in McCleskey et al., J. Appl. Phys. 113, 013515, 2013).", "With spin–orbit coupling a gap in r²SCAN+U is usually too narrow, so it needn't be nearer the real one than the gap without.", "r²SCAN+U can choose the wrong magnetic order, or give one to a crystal that really has none."], "caution": "Some of these results are doubtful; see the notes after them.", "values": {"formation_energy_eV_per_atom": -3.453, "energy_above_hull_meV_per_atom": 8, "band_gap_eV": 2.35, "gap_is_direct": true, "least_direct_gap_eV": 2.35, "density_g_per_cm3": 5.54, "volume_Å3_per_atom": 19.39, "magnetic_order": "ferromagnetic", "kind_of_order_is_decided_in_this_method": false, "net_moment_μB_per_formula_unit": 5.0, "band_gap_with_spin_orbit_eV": 2.07, "dimensions_of_bonding": 3, "is_polar": false, "nearest_neighbours_Å": {"Pu–F": 2.29, "Na–F": 2.31, "Cs–F": 3.25}, "neighbours": {"Cs": "12 F at 3.25 Å [CsF₁₂ cuboctahedron]", "Na": "6 F at 2.31 Å [NaF₆ octahedron]", "Pu": "6 F at 2.29 Å [PuF₆ octahedron]", "F": "1 Pu at 2.29 Å, 1 Na at 2.31 Å and 4 Cs at 3.25 Å"}, "shortest_distances_of_other_pairs_Å": {"Cs–Na": 3.98, "Cs–Pu": 3.98}, "lowest_mixture_of_other_formulas": [{"formula": "Cs2PuF5", "space_group": "Pnma", "share_of_atoms": 0.8, "formation_energy_eV_per_atom": -3.586, "structure_is_from": "Alexandria"}, {"formula": "NaF", "space_group": "Fm-3m", "share_of_atoms": 0.2, "formation_energy_eV_per_atom": -2.962, "structure_is_from": "the Materials Project"}], "energy_above_that_mixture_meV_per_atom": 8}, "structure": {"cell": {"a": 9.188}, "sites": [["Cs", "8c", 0.25, 0.25, 0.25], ["Na", "4a", 0, 0, 0], ["Pu", "4b", 0.5, 0.5, 0.5], ["F", "24e", 0.2512, 0, 0]], "relaxed_in": "r²SCAN+U (U = 1 eV on Pu)", "before_relaxation": {"source": "a calculated one from the Alexandria database", "space_group": "Fm-3m", "cell": {"a": 9.33}, "sites": [["Cs", "8c", 0.25, 0.25, 0.25], ["Na", "4a", 0, 0, 0], ["Pu", "4b", 0.5, 0.5, 0.5], ["F", "24e", 0.2544, 0, 0]]}}, "notes_on_the_results": {"notes": ["The lowest orders that were compared lie within 1 meV per magnetic atom of each other, so in this method the crystal would order only below about 10 K, if at all, unless other pairs of spins couple more strongly.", "Through its 6 F, Na shares corners with 6 Pu. Through its 6 F, Pu shares corners with 6 Na. That count leaves out Cs.", "The relaxed crystal is itself among the listed phases, one built by analogy with a form of Cs₂NaCeF₆.", "The magnetic order is undecided, since the lowest states are too close to rank with confidence.", "An order of the f orbitals strains the crystal by up to 0.6% and shifts atoms by up to 0.02 Å, which is averaged out in the structure that is given. Before that averaging, Pu has 6 F (4 at 2.27 and 2 at 2.31 Å).", "Occupations of the f shells' natural orbitals, out of 1 for each spin, with U = 1 eV on Pu: Pu, majority 1.00, 0.99 × 4, 0.06 × 2 and minority 0.05 × 2, 0.04, 0.02 × 3, 0.00. These 5f orbitals are found without spin–orbit coupling, which would mix them, so the real states are combinations of them.", "The electrons with a U may settle in several states, and this is the lowest that a search found in this cell. The orbitals with a U have less symmetry than the starting structure, and the atoms were free to follow.", "The band gap is direct, at a point near k = (0.59, 0.59, 0). Both edges of the gap belong to the majority spin. The valence bands are as high at X, to within 0.01 eV. Here k is in the reciprocal axes of the conventional cell."]}, "run_times": {"relaxation_and_ground_state": ["The learned potential PET-OMat, first guess at the structure, which DFT may not use (10 atoms): 7 s on 4 vCPUs (Intel Xeon).", "r²SCAN+U single point, 16 runs (spin-polarised): from 12 s (10 atoms, 3×3×3 k-mesh, light settings) to 96 s (20 atoms, 32 k-points, light settings) on 4 vCPUs (Intel Xeon), summing to 9.4 min.", "r²SCAN+U search for the lowest filling of the orbitals, 3 runs (10 atoms, 16 k-points, spin-polarised, light settings): 20 to 83 s each on 4 vCPUs (Intel Xeon), summing to 2.6 min.", "r²SCAN+U relaxation, 3 runs (10 atoms, spin-polarised): from 79 s (75 k-points, 4 steps) to 3.1 min (75 k-points, 6 steps) on 4 vCPUs (Intel Xeon), summing to 6.0 min.", "r²SCAN+U relaxation, 3 runs (spin-polarised, 2 steps): from 24 s (10 atoms, 200 k-points) to 63 s (20 atoms, 108 k-points) on 16 vCPUs (Intel Xeon), summing to 2.1 min.", "r²SCAN+U single point with band energies, 2 runs (10 atoms, 6×6×6 k-mesh, spin-polarised): 17 s (bands at 40 k-points) and 20 s (bands at 62 k-points) on 16 vCPUs (Intel Xeon).", "r²SCAN+U single point with band energies (10 atoms, 3×3×3 k-mesh, bands at 18 k-points, spin-polarised): 24 s on 4 vCPUs (Intel Xeon).", "r²SCAN+U+SOC single point with band energies, 2 runs (10 atoms, 3×3×3 k-mesh): 37 s (bands at 18 k-points) and 96 s (with a search for the band edges over many further k-points) on 16 vCPUs.", "Together these used 2.5 vCPU-hours."]}}